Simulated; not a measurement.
{"fragment": "cyclo[CCHCHCHCHCH]", "formula": "C6H5", "face": "Mo₃Si(110)", "about": "Part of a network of reactions for the thermal atomic layer deposition of Mo3Si on itself. The slab was cut from the crystal at rev-vdW-DF2's lattice (a = 4.891 Å), and is 6.7 Å thick, with its lowest 44% of atoms held and Si outermost. In rev-vdW-DF2 it had the lowest surface energy of 15 endings of 5 low-index faces that aren't polar, each in its smallest cell, at chemical potentials midway between those of the film's equilibria with its two neighbouring solids. In rev-vdW-DF2's tests of this slab with Cl, CO and an adatom, a finer k-mesh than the energies' moved an energy of adsorption by up to 0.008 eV (0.5%), a wider cell (where the site was the same) by 0.005 eV (0.3%), and more held layers by 0.05 eV (3.1%), where the percentages are of those energies' mean size.", "method": "Plane-wave PAW DFT. rev-vdW-DF2 made the structures and vibrations, from starts that learned potentials proposed, and r²SCAN+rVV10, optB88-vdW and RPBE are single points on those structures. optB88-vdW is close kin to rev-vdW-DF2, so their agreement shows little, and RPBE has no dispersion, so it binds large fragments too weakly. A star marks what is adsorbed. Each fragment is alone in its cell on a clean face, where a film that grows is crowded and rough. Energies are electronic, with no zero-point energy unless they say so. The slab is Mo48Si24, with its lowest 32 atoms held, in a cell of 1.35 nm² by 25 Å, with a dipole correction. Its k-mesh is 2×2 shifted for structures and 3×3 shifted for energies, which are extrapolated from a Gaussian smearing of 0.2 eV. Each energy had a search for lower electronic states. rev-vdW-DF2's also tested for a magnet, and the other methods have spin only where it found one. Free molecules and solids were relaxed in rev-vdW-DF2 too, in cells and meshes of their own, and each method has one cutoff for them and the slab. Atoms count as bonded within 1.22 times the sum of their covalent radii plus 0.1 Å, and hollows of different stacking aren't told apart. Wavenumbers are with the slab held still, so by the reduced mass the stretch of a bond to one of its atoms is too low, by up to about half where that atom is much the lighter.", "search": "The learned potential PET-MAD relaxed 112 starts, which were made by docking it at random sites. It then tried 96 changes to the lowest. Another learned potential relaxed 144 more starts. DFT relaxed 4 of the proposed structures.", "known_errors": ["Against 9 binding energies of H, O and small molecules on Ru, Rh and Ir, derived from measurements, the mean absolute error was 0.33 eV (29% of the mean size) in rev-vdW-DF2, 0.49 (43%) in r²SCAN+rVV10, 0.33 (29%) in optB88-vdW and 0.29 (25%) in RPBE. In rev-vdW-DF2, all of them were too strong. RPBE's error is mostly that of NH₃ and two alkanes, which it binds too weakly or not at all. In rev-vdW-DF2, 7 differences between them of over 0.2 eV (0.61 on average) were 25% off, and 100% had the right sign. So rev-vdW-DF2 missed our pass mark (0.2 eV and 25%, with differences under 50% off and 85% right in sign). Trends between faces are barely tested. No measured case had a halogen, a precursor or a large ligand, or was on Mo or a compound.", "A random 75 early fragments were searched again, about three times as hard and from another seed. In rev-vdW-DF2 that found a state over 0.1 eV lower (3% of a mean formation energy) in 6 of them, by at most 0.8 eV. The larger ones among them had had about 50 to 65 starts on PET-MAD, where later ones have 112."], "first_starts_that_became_something_else_on_PET-MAD": {"cyclo[CCHCCHCHCH]* + H*": 2, "cyclo[CCCHCHCHCH]* + H*": 1}, "formation_energy_eV": {"reaction": "6 CH4(g) → cyclo[CCHCHCHCHCH]* + 9.5 H2(g)", "rev-vdW-DF2": 6.13, "r²SCAN+rVV10": 7.03, "optB88-vdW": 6.07, "RPBE": 7.94, "range": "1.87 eV, 28% of their mean size (0.96 eV without RPBE)", "signs": "agree"}, "in_rev-vdW-DF2": {"bonded": "C to 1 Mo and 1 Si; C to 1 Mo (×2)", "bonds_to_the_slab_Å": {"C1–Si(s)": [1.88], "C1–Mo(s)": [2.6], "C2–Mo(s)": [2.48], "C10–Mo(s)": [2.49]}, "own_bonds_Å": {"C1–C2": 1.44, "C2–C4": 1.41, "C4–C6": 1.39, "C6–C8": 1.4, "C1–C10": 1.44, "C8–C10": 1.4}, "bader_charge_e": -0.84, "bader_charges_e": {"C1": -0.76, "C2": -0.13, "C4": -0.0, "C6": -0.02, "C8": -0.02, "C10": -0.15}, "work_function_eV": {"clean": 4.7, "with_it": 4.11}, "d_band_centre_of_the_bonded_atoms_when_clean_eV": -0.28, "largest_move_of_a_slab_atom_Å": 0.17, "wavenumbers_cm-1": "64 90 158 181 197 252 380 407 594 625 655 674 744 817 909 946 962 1000 1020 1040 1142 1148 1230 1321 1389 1408 1491 1522 3041 3049 3077 3083 3105", "poses_and_their_eV_above_it_on_the_structures_mesh": [["C to 1 Mo and 1 Si; C to 1 Mo (×2)", 0.0], ["C to 1 Si", 0.05]], "structure_Å": "C1 0.00 0.00 1.44; C2 1.28 -0.46 1.91; H3 2.15 0.18 1.79; C4 1.35 -1.61 2.71; H5 2.33 -1.95 3.07; C6 0.21 -2.34 3.04; H7 0.29 -3.26 3.62; C8 -1.06 -1.84 2.69; H9 -1.96 -2.34 3.05; C10 -1.18 -0.66 1.94; H11 -2.13 -0.13 1.94; Mo(s) 1.44 -0.92 -0.53; Si(s) -0.17 1.21 0.02; Mo(s) -1.66 -1.15 -0.45"}, "run_times": ["a search for a fragment's poses with the learned potential PET-MAD (83 atoms): 593 s on 16 vCPUs (AMD EPYC).", "relaxations with a learned potential, and not DFT (83 atoms): 27 s on one shared H100.", "rev-vdW-DF2 relaxation of a slab, 5 runs (72 to 83 atoms): 31 to 1,043 s each on 16 vCPUs (AMD EPYC, Intel Xeon).", "rev-vdW-DF2 single point on a slab, with a search for lower electronic states, 4 runs (72 to 83 atoms): 15 to 371 s each on 16 vCPUs (AMD EPYC).", "r²SCAN+rVV10 single point on a slab, with a search for lower electronic states, 2 runs (72 to 83 atoms): 108 to 667 s each on 16 vCPUs (AMD EPYC, Intel Xeon).", "optB88-vdW single point on a slab, with a search for lower electronic states, 2 runs (72 to 83 atoms): 43 to 59 s each on 16 vCPUs (AMD EPYC).", "RPBE single point on a slab, with a search for lower electronic states, 2 runs (72 to 83 atoms): 35 to 46 s each on 16 vCPUs (AMD EPYC).", "rev-vdW-DF2 force constants of an adsorbate by finite differences in the DFT code, 2 runs (83 atoms): 1,778 to 3,328 s each on 16 vCPUs (Intel Xeon)."]}